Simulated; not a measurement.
{"subject": "Diffusion of one Ru adatom on one layer of pseudomorphic Ag on W(110)", "series": ["Adatoms on one layer of pseudomorphic Ag on W(110), in which the adatom changes", "Ru adatoms on W(110), with a pseudomorphic cap beneath them, in which the cap changes"], "substrate": "The cell has Ag₁₆W₄₈ and one adatom, in 10.95 × 10.95 Å at 109°, and is 22.2 Å high. It was cut from the bcc crystal (a = 3.162 Å in r²SCAN+rVV10), with close-packed rows along x, and its lowest 32 atoms are held. The added element's arrangement is a chosen model, begun on the sites that continue the metal's own stacking, and wasn't compared with others, such as mixed, clustered or misfitted ones. The clean slab was relaxed in each semilocal method, also from one random shake, after which it distorted by up to 0.31 Å in PBEsol (which lowers the cell by 0.06 eV) and by up to 0.29 Å in RPBE (which lowers the cell by 0.02 eV). Each method keeps its own lowest structure, and the others' began from r²SCAN+rVV10's. No other reconstruction was tried, whatever the real face does.", "method": {"r²SCAN+rVV10": "Plane-wave PAW in the DFT code, with a cutoff of 450 eV (the middle of a smooth one), 3 × 3 k-points centred on Γ, Gaussian smearing of 0.15 eV extrapolated to zero, and a dipole correction. Spin is collinear, with a free moment. Each site and saddle is converged to 0.03 eV/Å on DFT's own forces, and each saddle's DFT curvature along its path is negative or nearly zero, unless a doubt says otherwise. Forces had an SCF tolerance of 1e-6 eV an atom, which is looser than the default. Each energy had the default, and the program's search for lower electronic states.", "PBEsol": "Converged in the same way at its own lattice constant (-0.2%), with a cutoff of 420 eV. Its points began at r²SCAN+rVV10's, and it had no search of its own for other sites or paths.", "RPBE": "Converged in the same way at its own lattice constant (+1.1%), with a cutoff of 420 eV. Its points began at r²SCAN+rVV10's, and it had no search of its own for other sites or paths.", "search": "The learned potential PET-MAD-S v1.6.0 and then PET-OMat-S v1.0.0, corrected to this case's 24 r²SCAN+rVV10 points, proposed the structures. From 6 unlike places it found 1 site and traced 2 paths between sites, and 3 exchanges with one surface atom, of which DFT followed the lowest if it came within about 0.6 eV of the hops. Every energy here is DFT's, but which sites a saddle joins, and the stability of each point in other directions, rest on that corrected potential.", "left_out": "The energies have no zero-point or thermal part, and no spin–orbit coupling. The cell is neutral, and the surface has no defects but those named."}, "known_errors": ["No measurement on a strained, capped, alloyed or partly covered metal was compared. Against 87 measured barriers on flat faces, mostly of metals, r²SCAN+rVV10's median error is 26% (0.08 eV), more often too high than too low, which misses our mark of 20%. Between cases that share an adatom or a substrate and differ by over 0.1 eV, it has the right order in 169 of 186 pairs, with a mean error of 47% of the mean difference. The measurements have errors too, and those of different laboratories sometimes differ severalfold. On the 67 that all three have, the median errors are 25% in r²SCAN+rVV10, 26% in PBEsol and 19% in RPBE.", "Against 26 measured adsorption energies of metal atoms, nearly all on metals, r²SCAN+rVV10's median error is 26% (0.53 eV; always guessing the measured median gives 15%), and it binds too strongly in 21. That misses our mark of 10%.", "A harder search from other starts, begun on another potential, was made for 24 random cases of this sort. It changed none of 31 barriers by over 0.03 eV, and 2 more had a value in only one of the searches. Rearranged structures are only met by chance, and it met one over 0.1 eV below the usual search's lowest in 1 of those cases. In one its lowest site was 1.6 eV (20%) higher.", "In 15 random cases on flat metals, two more layers with a finer k-mesh and more vacuum changed barriers by a mean of 0.01 eV (2% of their mean size) and at most 0.03 eV, and adsorption energies by a mean of 0.04 eV (1% or less of their mean size) and at most 0.14 eV. In 1 case the larger cell gave no barrier. In one more the two cells' lowest sites were unlike structures, 2.8 eV apart.", "In 11 random cases on flat metals, a wider cell changed barriers by a mean of 0.01 eV (3% of their mean size) and at most 0.07 eV, and adsorption energies by a mean of 0.04 eV (1% of their mean size) and at most 0.11 eV. In one more the two cells' lowest sites were unlike structures, 1.1 eV apart."], "meanings": "An adsorption energy is from the clean slab and the free atom, and is negative where the atom binds. A barrier for hopping is the highest saddle on the lowest route that was found from the adatom's lowest site to a copy of it, less that site's energy. A structure counts as rearranged, and not as a site, if an atom of the slab has left its place, or if the adatom lies over 2 Å below where it would touch the slab from above (by covalent radii). In an exchange the adatom takes a surface atom's place, and that atom becomes the adatom. Its barrier also counts from the lowest site.", "doubts": ["Some of these results are doubtful; see the notes after them."], "energies_eV": {"barrier for hopping, in the easiest direction": {"r²SCAN+rVV10": 0.279, "PBEsol": 0.379, "RPBE": 0.231}, "barrier for exchange with a surface atom": {"r²SCAN+rVV10": 0.793, "PBEsol": 0.837, "RPBE": 0.44}, "adsorption energy": {"r²SCAN+rVV10": -3.213, "PBEsol": -3.734, "RPBE": -2.46}, "energy after an exchange, from the adatom's lowest site": {"r²SCAN+rVV10": -3.115}}, "agreement_between_methods": ["The barrier for hopping spans 0.148 eV among these 3 methods, or 50% of their mean size.", "The adsorption energy spans 1.274 eV among these 3 methods, or 41% of their mean size.", "Of the easiest hop and exchange, the easiest hop is lower in r²SCAN+rVV10, PBEsol and RPBE.", "They agree on the sign of each energy that more than one of them gives."], "rates_per_second": {"about": "At 25, 100, 250 and 400 °C, for crossing one copy of that saddle from the site that its barrier counts from, by transition-state theory with no tunnelling or recrossing. Every method takes r²SCAN+rVV10's prefactors, which treat the adatom alone, on a held slab, as a quantum harmonic oscillator. The prefactors haven't been checked against measurements, and an error of 0.1 eV in a barrier changes a rate 49-fold at 25 °C and 5.6-fold at 400 °C.", "hopping, in the easiest direction": {"prefactor": "2.2e12, 2.2e12, 2.2e12, 2.2e12 (from vibrations of 2.2, 3.1 and 4.3 THz at the site, and 2.8 and 4.6 THz across the saddle)", "r²SCAN+rVV10": "4.3e7, 3.8e8, 4.6e9, 1.8e10", "PBEsol": "8.8e5, 1.7e7, 5.0e8, 3.2e9", "RPBE": "2.8e8, 1.7e9, 1.3e10, 4.2e10", "fastest_over_slowest": "3.2e2, 1.0e2, 27, 13"}, "exchange with a surface atom": {"prefactor": "2.2e12, 2.2e12, 2.2e12, 2.2e12 (assumed to be that for hopping in the easiest direction, so these rates may be tenfold off or more)", "r²SCAN+rVV10": "8.8e-2, 4.4e1, 5.1e4, 2.6e6", "PBEsol": "1.6e-2, 1.1e1, 1.9e4, 1.2e6", "RPBE": "8.2e4, 2.6e6, 1.3e8, 1.1e9", "fastest_over_slowest": "5.1e6, 2.3e5, 6.7e3, 9.4e2"}}, "routes_in_r²SCAN+rVV10": {"barrier for hopping, in the easiest direction": "Routes of this height span the whole plane. On the corrected potential one of them has 1 move, of 2.7 Å, and advances by (-2.7, 0.0) Å.", "barrier for exchange with a surface atom": "On the corrected potential the Ag atom that is pushed out ends 2.7 Å from where the adatom was, along [001]."}, "sites_and_saddles_in_r²SCAN+rVV10": {"lowest site": {"place": "a long bridge (the lattice's own site)", "nearest_neighbours_A": "2 Ag at 2.63, 2 Ag at 2.81", "height_over_the_clean_slab's_outermost_atom_A": 1.91, "most_displaced_atom_of_the_slab": "Ag, by 0.28 Å", "adatom's_Bader_charge_e": 0.12, "adatom's_Hirshfeld_moment_muB": 2.69, "cell's_moment_muB": 2.24, "change_in_the_work_function_eV": -0.22, "atoms_around_the_adatom_A": "Ru 0.00 0.00 0.00; Ag 1.00 1.43 -1.97; Ag -1.01 -1.42 -1.97; Ag 1.73 -1.22 -1.85; Ag -1.74 1.23 -1.83; W -0.14 0.10 -4.29"}, "saddle of the hop": {"energy_over_the_lowest_site_eV": 0.279, "place": "a short bridge", "nearest_neighbours_A": "2 Ag at 2.60, 1 Ag at 3.06, 1 Ag at 3.07", "height_over_the_clean_slab's_outermost_atom_A": 2.02, "most_displaced_atom_of_the_slab": "Ag, by 0.25 Å", "adatom's_Bader_charge_e": 0.12, "adatom's_Hirshfeld_moment_muB": 2.76, "cell's_moment_muB": 2.2, "change_in_the_work_function_eV": -0.28, "adatom's_rough_share_of_the_motion_along_the_path": 0.9, "atoms_around_the_adatom_A": "Ru 0.00 0.00 0.00; Ag -1.45 0.07 -2.15; Ag 1.45 -0.09 -2.15; Ag 0.40 2.41 -1.84; Ag -0.40 -2.42 -1.84; Ag -2.33 2.67 -2.00; Ag 2.32 -2.68 -2.00"}, "saddle of the exchange": {"energy_over_the_lowest_site_eV": 0.793, "nearest_neighbours_A": "1 Ag at 2.63, 1 Ag at 2.65, 2 Ag at 2.68", "height_over_the_clean_slab's_outermost_atom_A": 1.76, "most_displaced_atom_of_the_slab": "Ag, by 2.05 Å, with its neighbours 1 Ru at 2.63, 1 Ag at 2.72, 2 Ag at 2.74 Å", "adatom's_Bader_charge_e": 0.14, "adatom's_Hirshfeld_moment_muB": 2.7, "cell's_moment_muB": 2.37, "change_in_the_work_function_eV": -0.13, "adatom's_rough_share_of_the_motion_along_the_path": 0.34, "atoms_around_the_adatom_A": "Ru 0.00 0.00 0.00; Ag -1.50 -2.16 -0.10; Ag 1.10 1.55 -1.85; Ag -1.63 1.19 -1.77; Ag 1.67 -1.14 -1.77; Ag -3.45 -1.21 -1.78; Ag 0.03 -3.67 -1.79; W 0.02 0.13 -4.12"}, "end of the exchange": {"energy_over_the_lowest_site_eV": -3.115, "nearest_neighbours_A": "1 W at 2.45, 1 W at 2.46, 1 Ag at 2.67, 1 W at 2.69, 2 Ag at 2.77", "height_over_the_clean_slab's_outermost_atom_A": -0.5, "most_displaced_atom_of_the_slab": "Ag, by 2.25 Å, with its neighbours 1 Ru at 2.67, 1 Ag at 2.77, 1 Ag at 2.88, 1 Ag at 2.90 Å", "place": "in the place of the atom that it pushed out", "adatom's_Bader_charge_e": -0.5, "adatom's_Hirshfeld_moment_muB": 0.0, "change_in_the_work_function_eV": -0.17, "atoms_around_the_adatom_A": "Ru 0.00 0.00 0.00; W -1.15 -1.13 -1.84; W 0.69 1.48 -1.84; Ag -0.67 -0.94 2.41; W 1.61 -1.13 -1.83; Ag 0.89 -2.55 0.60; Ag -2.71 0.00 0.58; Ag 2.72 -0.01 0.58; Ag -0.92 2.57 0.52; W -2.06 1.45 -1.86; Ag 1.82 2.58 0.54; Ag -1.86 -2.61 0.54; W -0.22 0.16 -4.05; W -0.23 -3.71 -1.85; W 3.43 1.45 -1.85"}}, "clean_surface": {"work_function_eV": {"r²SCAN+rVV10": 4.54, "PBEsol": 4.6, "RPBE": 4.26}, "top_layer's_d_band_centre_from_the_Fermi_level_eV": {"r²SCAN+rVV10": {"Ag": -4.52}}}, "free_atom": {"moment_muB": {"r²SCAN+rVV10": 4.0, "PBEsol": 4.0, "RPBE": 4.0}}, "notes_on_the_results": {"doubts": ["The clean slab takes another structure in PBEsol and RPBE than in r²SCAN+rVV10, so their values are for unlike surfaces."]}, "run_times": ["r²SCAN+rVV10 relaxation of a bulk metal in the DFT code (1 atoms): 9 s on 8 vCPUs (AMD EPYC).", "r²SCAN+rVV10 relaxation of a clean slab (64 atoms): 384 s on 16 vCPUs (AMD EPYC).", "search for sites and paths on the learned potential PET-MAD-S v1.6.0 (65 atoms): 172 s on 8 vCPUs (Intel Xeon).", "r²SCAN+rVV10 single points that steer the search in the DFT code, 6 runs (65 atoms): 211 to 924 s each on 16 vCPUs (AMD EPYC, Intel Xeon, Intel Xeon 6975P-C).", "search for sites and paths on the learned potential PET-OMat-S v1.0.0, corrected to the DFT points so far, 4 runs (65 atoms): 187 to 299 s each on 8 vCPUs (AMD EPYC, Intel Xeon).", "r²SCAN+rVV10 points that settle a minimum, and its search for lower states, in the DFT code, 3 runs (65 atoms): 437 to 1,521 s each on 16 vCPUs (AMD EPYC, AMD EPYC 9755, Intel Xeon).", "r²SCAN+rVV10 points that settle a saddle, and its search for lower states, in the DFT code, 2 runs (65 atoms): 599 to 823 s each on 16 vCPUs (AMD EPYC, Intel Xeon).", "r²SCAN+rVV10 single point of a clean slab, with the search for lower states, in the DFT code (64 atoms): 470 s on 16 vCPUs (AMD EPYC).", "r²SCAN+rVV10 states of a free atom in the DFT code (1 atoms): 40 s on 8 vCPUs (AMD EPYC).", "r²SCAN+rVV10 single points for the adatom's vibrations in the DFT code, 2 runs (65 atoms): 660 to 1,803 s each on 16 vCPUs (AMD EPYC, Intel Xeon).", "PBEsol relaxation of a bulk metal in the DFT code (1 atoms): 8 s on 8 vCPUs (AMD EPYC).", "PBEsol relaxation of a clean slab, 2 runs (64 atoms): 21 to 218 s each on 16 vCPUs (AMD EPYC).", "PBEsol single point of a clean slab, with the search for lower states, in the DFT code (64 atoms): 942 s on 16 vCPUs (Intel Xeon).", "PBEsol states of a free atom in the DFT code (1 atoms): 14 s on 8 vCPUs (AMD EPYC).", "PBEsol points that settle a minimum, and its search for lower states, in the DFT code (65 atoms): 897 s on 16 vCPUs (AMD EPYC).", "PBEsol points that settle a saddle, and its search for lower states, in the DFT code, 2 runs (65 atoms): 376 to 816 s each on 16 vCPUs (AMD EPYC, Intel Xeon).", "RPBE relaxation of a bulk metal in the DFT code (1 atoms): 7 s on 8 vCPUs (AMD EPYC).", "RPBE relaxation of a clean slab, 2 runs (64 atoms): 26 to 235 s each on 16 vCPUs (AMD EPYC).", "RPBE single point of a clean slab, with the search for lower states, in the DFT code (64 atoms): 835 s on 16 vCPUs (Intel Xeon).", "RPBE states of a free atom in the DFT code (1 atoms): 16 s on 8 vCPUs (AMD EPYC).", "RPBE points that settle a minimum, and its search for lower states, in the DFT code (65 atoms): 610 s on 16 vCPUs (AMD EPYC).", "RPBE points that settle a saddle, and its search for lower states, in the DFT code, 2 runs (65 atoms): 970 to 1,183 s each on 16 vCPUs (AMD EPYC)."]}